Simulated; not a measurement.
{"formula": "C4H14MnN8O6", "space_group": "P-1", "property": "orbital make-up of the electronic states", "method": {"name": "r²SCAN+rVV10, with Löwdin's projections of the states", "program": "our DFT code", "known_error": "In our tests on 61 crystals, our DFT code and VASP agreed within 0.05 eV on a centre and 1 point on a share nine times in ten, but another choice of orbitals often changes a share by 10 to 60% of itself, and typically moves a centre by 0.1 eV, or by 0.3 for an early metal's d and 0.7 for a metal's p."}, "notes": ["Our DFT code projects the states on free atoms' orbitals, made orthogonal by Löwdin's method, and our own script averages over energy, so counts and shares are approximate.", "A shell's centre is the mean energy of the middle 80% of its filled states, over all its element's atoms, and its marks are the means around their 10% and 90% points. Its count includes its share of the bonds, so a formally empty shell has one too.", "Energies are from the valence-band top, and states are counted down to −12 eV. A shell may have gaps between its marks, so its centre is a mean and needn't be a level. Weight in a distant band can pull a mark far out, and the centre too.", "The shares of the highest filled and the lowest empty state are means over any states that are degenerate with them. Those within 0.3 eV can differ, since a flatter band nearby can outweigh that state.", "The rest of the states lies in shells that aren't named, such as most elements' outer s, or in no orbital, as between the atoms. Most metals' empty p shells aren't projected on, so their neighbours' counts and shares take in part of that weight.", "The remaining notes are on the crystal's structure and ground state.", "Without a U, the gap in r²SCAN+rVV10 of a compound with moments on an open d shell can be several times too narrow.", "r²SCAN+rVV10 can choose the wrong magnetic order, or give one to a crystal that really has none."], "caution": "Some of these results are doubtful; see the notes after them.", "structure": {"cell": {"a": 6.214, "b": 7.186, "c": 7.881, "alpha": 71.02, "beta": 74.94, "gamma": 69.89}, "sites": [["Mn", "1a", 0, 0, 0], ["C", "2i", 0.1387, 0.7059, 0.3706], ["C", "2i", 0.208, 0.1317, 0.555], ["O", "2i", 0.1432, 0.1863, 0.069], ["O", "2i", 0.3572, 0.7915, 0.9362], ["O", "2i", 0.3315, 0.4672, 0.8327], ["N", "2i", 0.0473, 0.1672, 0.7042], ["N", "2i", 0.0989, 0.6667, 0.5517], ["N", "2i", 0.1232, 0.2295, 0.3997], ["N", "2i", 0.4294, 0.0067, 0.5737], ["H", "2i", 0.1466, 0.1966, 0.1912], ["H", "2i", 0.1893, 0.304, 0.9783], ["H", "2i", 0.3049, 0.6398, 0.2959], ["H", "2i", 0.2541, 0.5312, 0.7219], ["H", "2i", 0.3211, 0.5833, 0.8764], ["H", "2i", 0.4703, 0.7364, 0.0187], ["H", "2i", 0.4307, 0.8609, 0.8162]], "relaxed_in": "r²SCAN+rVV10", "starting_structure": "a measured one from the Crystallography Open Database"}, "values": {"filled_shells": {"Mn 3d": {"electrons_per_atom": 5.2, "centre_eV": -1.91, "lower_mark_eV": -5.1, "upper_mark_eV": -0.3}, "C 2p": {"electrons_per_atom": 2.1, "centre_eV": -6.37, "lower_mark_eV": -10.8, "upper_mark_eV": -2.1}, "O 2p": {"electrons_per_atom": 5.1, "centre_eV": -5.83, "lower_mark_eV": -9.5, "upper_mark_eV": -3.2}, "N 2p": {"electrons_per_atom": 3.3, "centre_eV": -5.41, "lower_mark_eV": -10.3, "upper_mark_eV": -2.3}, "H 1s": {"electrons_per_atom": 0.4, "centre_eV": -8.62, "lower_mark_eV": -10.4, "upper_mark_eV": -5.7}}, "shares_within_0.3_eV_of_the_valence_band_top_percent": {"Mn 3d": 66, "N 2p": 13, "O 2p": 11, "C 2p": 1, "H 1s": 1, "the rest": 8}, "shares_within_0.3_eV_of_the_conduction_band_bottom_percent": {"N 2p": 93, "C 2p": 3, "Mn 3d": 1, "the rest": 2}, "shares_of_the_highest_filled_state_percent": {"Mn 3d": 65, "N 2p": 15, "O 2p": 11, "C 2p": 1, "the rest": 7}, "shares_of_the_lowest_empty_state_percent": {"N 2p": 93, "C 2p": 3, "the rest": 3}, "other_spins_edge_below_the_valence_band_top_eV": 1.59, "other_spins_edge_above_the_conduction_band_bottom_eV": 0.02, "top_and_bottom_have_opposite_spins": false}, "ground_state": {"method": "r²SCAN+rVV10", "program": "our DFT code", "energy_above_hull_meV_per_atom": 185, "magnetic_order": "ferromagnetic", "kind_of_order_is_decided_in_this_method": false}, "notes_on_the_results": {"notes": ["What a shell has below the lowest energy that is counted, as in the 2s bands of N, O and F, is left out, so its count can be short. That limit may run through a band here, so the marks and centres of C 2p, N 2p and H 1s may depend on it.", "The remaining notes are on the crystal's structure and ground state.", "The magnetic order is undecided, since the lowest states are too close to rank with confidence.", "The gap depends on the order: in r²SCAN+rVV10 and on the same k-points, another state, with opposed spins and no net moment, has a gap that is 0.08 eV wider."]}, "run_times": {"this_property": ["Our DFT code, r²SCAN+rVV10 single point with density of states (33 atoms, 100 k-points, 720-point k-mesh for the density of states, spin-polarised): 2.8 min on 16 vCPUs (AMD EPYC)."]}}